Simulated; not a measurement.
{"formula": "Li3Mg2ReO6", "space_group": "C2/m", "property": "refractive index and optical absorption", "method": {"name": "r²SCAN by independent particles, moved to HSE06's gap, without excitons, local fields, phonons or spin–orbit coupling", "program": "dft", "known_error": "We have no test on magnets, and in our tests on 54 other crystals with direct gaps over 1.2 eV, it missed the refractive index measured below the gap by 3% on average."}, "notes": ["Spin–orbit coupling, which is left out, may change the gap and this spectrum.", "The onsets share the error of HSE06's gap. In our one test on a magnet of a 4d or 5d metal HSE06's gap was about 2 eV wider than the measured one, and in 44 magnetic insulators of 3d metals it missed by 0.7 eV on average.", "The remaining notes are on the crystal's structure and ground state.", "The magnetic orders were compared without spin–orbit coupling, which is strong on Re, and can change which is lowest.", "r²SCAN can choose the wrong magnetic order, or give one to a crystal that really has none."], "caution": "Some of these results are doubtful; see the notes after them.", "structure": {"cell": {"a": 5.146, "b": 8.949, "c": 5.109, "beta": 109.6}, "sites": [["Li", "2a", 0, 0, 0], ["Li", "4g", 0, 0.3293, 0], ["Mg", "4h", 0, 0.1679, 0.5], ["Re", "2d", 0, 0.5, 0.5], ["O", "4i", 0.2589, 0, 0.7251], ["O", "8j", 0.2371, 0.3396, 0.7321]], "relaxed_in": "r²SCAN", "starting_structure": "a calculated one from the Open Quantum Materials Database"}, "values": {"refractive_index_at_long_wavelengths": 2.09, "electronic_permittivity": 4.39, "refractive_index_at_589_nm": 1.22, "refractive_index_at_589_nm_by_polarisation": {"at 29° from b": 0.15, "at 11° from c": 1.45, "at 31° from a": 2.06}, "birefringence_at_long_wavelengths": 0.331, "birefringence_at_589_nm": 1.915, "abbe_number": null, "onset_of_direct_absorption_at_1_per_μm_eV": 1.8, "onset_above_band_gap_eV": 0.09, "onset_of_direct_absorption_at_10_per_μm_eV": 1.83, "direct_absorption_at_589_nm_per_μm": 15, "efficiency_of_an_ideal_solar_cell_0.5_μm_thick_by_direct_absorption_percent": 14.9}, "ground_state": {"method": "r²SCAN", "program": "dft", "energy_above_hull_meV_per_atom": 47, "magnetic_order": "antiferromagnetic"}, "notes_on_the_results": {"notes": ["Every transition is moved up by 1.28 eV, which makes the least direct gap 1.80 eV, as in HSE06. The band gap in HSE06 is 1.71 eV, and without phonons nothing is absorbed between the two.", "The transition across r²SCAN's least direct gap is weak: its Kane energy 2|p|²/m is 0.05 eV, as a mean over polarisations. No transition at that point up to 3.0 eV higher has a mean Kane energy of 1 eV. But absorption is strong just above that gap, so the transition across the least direct gap doesn't describe the edge.", "Some polarisation reaches 1 per μm at 1.80 eV, and at 1.88 eV all of them do, a spread of 0.08 eV. The first polarisation lies at 29° from b and the last at 35° from a, 89° apart.", "Up to 9 eV, the mean ε₂, smoothed by 0.1 eV, has 6 peaks, of which the lowest in energy and the most prominent are 5.2 at 1.9 eV, 1.1 at 2.7 eV, 1.3 at 3.3 eV and 3.8 at 6.1 eV.", "Light of 589 nm lies above the direct gap, so the index there is the real part of a complex one, which we haven't tested and which can change fast with the wavelength. The mean index doesn't rise from 656 nm to 486, where it is 2.83 and 2.11, so it has no Abbe number.", "The mean indices, the absorption, its onsets and the efficiency are from n and k averaged over the three principal polarisations, whose permittivities are the eigenvalues of the complex tensor. The electronic permittivity is the mean of those eigenvalues in the static limit, and so needn't be the mean index squared. At 589 nm the three polarisations have indices of 0.15, 1.45 and 2.06, and coefficients 4πk/λ of 44, 0.90 and 0.24 per μm. The onsets that are given for single polarisations are for linear ones, which needn't be these. Where the polarisations differ much, a real film or powder can be far from their mean, depending on its grains' size and orientation. For the first polarisation, ε₁ is negative, and a flat face would reflect 89% of the light, so the coefficient says how fast light dies away inside the crystal, and not how much of a beam is absorbed. Strong transitions at lower photon energies push at least one polarisation's ε₁ near or below zero there. Local fields and those transitions' lifetimes would move and weaken that resonance, so the values at this wavelength are only rough.", "Sunlight (AM1.5G) offers 22.2 mA/cm² above the band gap of 1.71 eV, of which a film 500 nm thick on a mirror, with no reflection at its front, absorbs 11.6 by direct transitions. With only the radiative loss of a perfect absorber with that gap, a film's efficiency would be 14.9%. That is as uncertain as the absorption near the edge.", "At photon energies where a polarisation has a negative ε₁ and an ε₂ under 0.05, it reflects light and hardly absorbs it, so its k counts as zero in the absorption, the onsets and the efficiency. That holds for a uniform film, and for these smeared lines, which have no far tails. Lines with tails could absorb much of that light, and so could a film of very fine grains, unless all three ε₁ are negative. Counting that k would raise the efficiency from 14.9 to 16.5%.", "The shift exceeds the gap that it corrects, so the strength of the absorption near the edge is uncertain. Where that absorption is strong, the index is uncertain too, even at long wavelengths. In a magnet one shift for all transitions is crude, and those within an ion's own shell, which colour many such crystals, are missing. Its magnetic order, with its orbitals, has less symmetry than the given structure, and so adds to any difference between polarisations. Domains, or warmth, would average that part out. If p, d or f levels of Re form a band edge, spin–orbit coupling mixes them, which can brighten a weak or forbidden transition, though not one that parity forbids, and can shrink the spread between polarisations.", "HSE06 can hold up moments and open a false gap in a compound of a 4d or 5d metal that is really a metal, as many ruthenates and molybdates are.", "The remaining notes are on the crystal's structure and ground state.", "In its magnetic order, a distortion strains the crystal by up to 0.7% and shifts atoms by up to 0.05 Å, which is averaged out in the structure that is given.", "Without a U, the gap in r²SCAN of a compound with moments on an open d shell can be several times too narrow."]}, "run_times": {"this_property": ["HSE06 single point with band energies (24 atoms, 32 k-points, bands at 9 k-points, spin-polarised): 26 s on 16 vCPUs (AMD EPYC).", "r²SCAN single point with independent-particle optics (24 atoms, 192 k-points, 96-point k-mesh for the optics, 146 bands, k·p interpolation between the k-points, spin-polarised): 31 s on 16 vCPUs (AMD EPYC).", "r²SCAN single point with independent-particle optics (24 atoms, 192 k-points, 1 k-point for the optics, 39 empty bands, spin-polarised): 51 s on 16 vCPUs (Intel Xeon).", "Together these used 29 vCPU-minutes."]}}